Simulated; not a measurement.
{"formula": "Pd2MnGe", "space_group": "Fm-3m", "property": "magnetocrystalline anisotropy and orbital moments", "method": {"name": "r²SCAN with spin–orbit coupling, by second variation with a local stand-in for r²SCAN's exchange–correlation kernel in the spins' response", "program": "dft", "known_error": "We haven't tested its orbital moments against measurements."}, "notes": ["Orbital moments are means over a site's atoms, within atomic spheres, in second variation, and positive where parallel to the atom's spin.", "The finest k-mesh has 729 points, with 46 empty bands and a smearing of 0.1 eV.", "The remaining notes are on the crystal's structure and ground state.", "r²SCAN can give a metal moments that are too large, or that the real one lacks, and can choose the wrong order."], "structure": {"cell": {"a": 6.187}, "sites": [["Pd", "8c", 0.25, 0.25, 0.25], ["Mn", "4a", 0, 0, 0], ["Ge", "4b", 0.5, 0.5, 0.5]], "relaxed_in": "r²SCAN", "starting_structure": "a calculated one from the Materials Project"}, "values": {"anisotropy_constant_MJ_per_m3": null, "spin_magnetisation_T": 0.87, "orbital_moments_μB": {"spins along a": {"Pd": 0.009, "Mn": 0.01}}}, "measured": ["Measured: saturation moment per atom 0.8 μB (L21, spontaneous magnetisation at 4.2 or 5 K).", "Measured: saturation moment per atom 0.8 μB (L2_1, additional phase present).", "Measured: saturation moment per atom 0.8 μB."], "ground_state": {"method": "r²SCAN", "program": "dft", "energy_above_hull_meV_per_atom": 63, "magnetic_order": "ferromagnetic"}, "notes_on_the_results": {"notes": ["Spin–orbit coupling is added to the collinear state by second variation. In r²SCAN the spin moments within atomic spheres are Pd 0.11, Mn 4.11, Ge −0.04 μB.", "The crystal and its order are cubic, so to second order in the coupling no direction is favoured. The fourth-order constant that is left isn't calculated. In a metal it is usually some hundredths of a MJ/m³, but can be much more where an atom has a large orbital moment."]}, "run_times": {"this_property": ["r²SCAN single point with force-theorem magnetic anisotropy (4 atoms, 9×9×9 k-mesh, spin-polarised): 15 s on 4 vCPUs (AMD EPYC)."]}}